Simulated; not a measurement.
{"formula": "AgSb2", "space_group": "P-3m1", "property": "orbital make-up of the electronic states", "method": {"name": "r²SCAN+rVV10, with Löwdin's projections of the states", "program": "our DFT code", "known_error": "In our tests on 61 crystals, our DFT code and VASP agreed within 0.05 eV on a centre and 1 point on a share nine times in ten, but another choice of orbitals often changes a share by 10 to 60% of itself, and typically moves a centre by 0.1 eV, or by 0.3 for an early metal's d and 0.7 for a metal's p."}, "notes": ["Our DFT code projects the states on free atoms' orbitals, made orthogonal by Löwdin's method, and our own script averages over energy, so counts and shares are approximate.", "A shell's centre is the mean energy of the middle 80% of its filled states, over all its element's atoms, and its marks are the means around their 10% and 90% points. Its count includes its share of the bonds, so a formally empty shell has one too.", "Energies are from the Fermi level, and states are counted down to −12 eV, or −17 for Sb 5s and Sb 5p. A shell may have gaps between its marks, so its centre is a mean and needn't be a level. Weight in a distant band can pull a mark far out, and the centre too.", "Densities of states are of both spins, and are converged to about 5%, except beside narrow peaks and in dips. Those at the Fermi level are averaged over about 0.1 eV, so beside a steep edge they take in its tail.", "The rest of the states lies in shells that aren't named, such as most elements' outer s, or in no orbital, as between the atoms. Most metals' empty p shells aren't projected on, so their neighbours' counts and shares take in part of that weight.", "These states are calculated without spin–orbit coupling, which would split Sb 5p."], "values": {"filled_shells": {"Ag 4d": {"electrons_per_atom": 9.8, "centre_eV": -5.04, "lower_mark_eV": -5.6, "upper_mark_eV": -4.0}, "Sb 5s": {"electrons_per_atom": 1.8, "centre_eV": -9.27, "lower_mark_eV": -11.7, "upper_mark_eV": -3.5}, "Sb 5p": {"electrons_per_atom": 3.3, "centre_eV": -3.19, "lower_mark_eV": -7.2, "upper_mark_eV": -0.7}}, "states_at_the_fermi_level_per_eV_per_atom": 0.38, "mean_states_per_eV_per_atom_in_ranges_from_the_fermi_level": {"−1.5 to 0 eV": 0.44, "−0.3 to 0 eV": 0.38, "0 to 0.3 eV": 0.4, "0 to 1.5 eV": 0.44}, "shares_at_the_fermi_level_percent": {"Sb 5p": 72, "Sb 5s": 8, "Ag 4d": 4, "the rest": 16}, "states_at_the_fermi_level_per_eV_per_atom_of_its_element": {"Ag 4d": 0.047, "Sb 5s": 0.046, "Sb 5p": 0.42}}, "structure": {"cell": {"a": 4.105, "c": 5.175}, "sites": [["Ag", "1a", 0, 0, 0], ["Sb", "2d", "1/3", "2/3", 0.3256]], "relaxed_in": "r²SCAN+rVV10", "starting_structure": "a calculated one from the Alexandria database"}, "ground_state": {"method": "r²SCAN+rVV10", "program": "our DFT code", "energy_above_hull_meV_per_atom": 119, "magnetic_order": "none"}, "notes_on_the_results": {"notes": ["Within 1.5 eV of the Fermi level the density of states, per eV and atom and averaged over about 0.1 eV, is highest (0.58) at −1.45 eV. Within 1.5 eV of the Fermi level it is lowest (0.36) at −0.30 eV.", "The remaining notes are on the crystal's structure and ground state.", "Another structure of this formula, one built by analogy with a form of AgP₂, in space group P2_1/c, lies 29 meV per atom below the crystal."]}, "run_times": {"this_property": ["Our DFT code, r²SCAN+rVV10 single point with density of states (3 atoms, 700 k-points, 4,693-point k-mesh for the density of states): 38 s on 4 vCPUs (Intel Xeon)."]}}